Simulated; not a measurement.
{"formula": "Hf4AuC2Bi", "space_group": "P-6m2", "property": "plasma frequency and Fermi velocity", "method": {"name": "r²SCAN", "program": "The DFT code and BoltzTraP2 26.3.1", "known_error": "In our tests on 28 metals, its plasma frequencies missed the measured ones by 13% in the median and were mostly too high, most of all in the magnets Fe and FeSn, at 1.7 and 2.6 times the measured."}, "notes": ["BoltzTraP2 interpolated the bands from 882 irreducible k-points. The sums over the Fermi surface are at 300 K, without spin–orbit coupling. The plasma frequency is Drude's, unscreened. All electrons are taken to have one mean free path λ, which isn't calculated. Correlations that make electrons heavier are left out."], "structure": {"cell": {"a": 3.355, "c": 14.127}, "sites": [["Hf", "2g", 0, 0, 0.3296], ["Hf", "2h", "1/3", "2/3", 0.1557], ["Au", "1a", 0, 0, 0], ["C", "2i", "2/3", "1/3", 0.2449], ["Bi", "1d", "1/3", "2/3", 0.5]], "relaxed_in": "r²SCAN", "starting_structure": "a calculated one from the Open Quantum Materials Database"}, "values": {"plasma_frequency_eV": 3.93, "rms_fermi_velocity_1e5_m_per_s": 4.15, "resistivity_times_mean_free_path_1e-16_ohm_m2": 15.0, "lowest_plasma_frequency_eV": 3.06, "highest_plasma_frequency_eV": 4.3, "resistivity_times_mean_free_path_along_best_axis_1e-16_ohm_m2": 13.6, "resistivity_times_mean_free_path_along_worst_axis_1e-16_ohm_m2": 18.8}, "ground_state": {"method": "r²SCAN", "program": "dft", "energy_above_hull_meV_per_atom": 72, "magnetic_order": "none"}, "notes_on_the_results": {"notes": ["The plasma frequency is 4.30 eV in the ab plane and 3.06 along c, with a root mean square of 3.93. On their own k-mesh, these sums have 0.59 states per eV and atom at the Fermi level.", "The resistivity times λ is 13.6 × 10⁻¹⁶ Ω m² in the ab plane and 18.8 along c, with a harmonic mean of 15.0."]}, "run_times": {"this_property": ["r²SCAN single point with band energies, 2 runs (8 atoms, 432 k-points): 48 s (bands at 72 k-points) and 65 s (bands at 132 k-points) on 4 vCPUs (Intel Xeon).", "r²SCAN single point with band energies, 5 runs (8 atoms, 432 k-points): from 22 s to 39 s (both of those: bands at 320 k-points) on 16 vCPUs, summing to 2.6 min.", "BoltzTraP2, band interpolation and Boltzmann transport, 4 runs (8 atoms, 5 bands): from 4 s (72 irreducible k-points) to 9 s (882 irreducible k-points) on 4 vCPUs (AMD EPYC), summing to 22 s.", "Together these used 51 vCPU-minutes."]}}